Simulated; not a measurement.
{"formula": "LaY4S5", "space_group": "Immm", "property": "electric field gradients and quadrupole couplings", "method": {"name": "r²SCAN", "program": "dft", "known_error": "In our tests on 74 crystals, 83 quadrupole couplings of various elements lay typically 10% from the measured ones, and within 25% four times in five, though small ones can be far off."}, "notes": ["The gradients are for atoms at rest. Vzz is the tensor's principal value of largest size. A coupling is the size of eQVzz/h, for the isotope's tabulated quadrupole moment Q (Stone, IAEA, INDC(NDS)-0833, 2021). A site's number counts its element's sites in the structure's order."], "values": {"sites": {"La": {"Vzz_1e21_V_per_m2": -6.79, "asymmetry": 0.45, "Vzz_axis": "along b (towards a neighbouring S)", "isotope": "139La", "quadrupole_coupling_size_MHz": 33.8, "highest_NQR_line_MHz": 7.1}, "Y1": {"Vzz_1e21_V_per_m2": 2.54, "asymmetry": 0.17}, "Y2": {"Vzz_1e21_V_per_m2": -0.29, "asymmetry": 0.69}, "S1": {"Vzz_1e21_V_per_m2": -3.41, "asymmetry": 0.05, "isotope": "33S", "quadrupole_coupling_size_MHz": 5.72, "highest_NQR_line_MHz": 2.86}, "S2": {"Vzz_1e21_V_per_m2": 1.61, "asymmetry": 0.08, "isotope": "33S", "quadrupole_coupling_size_MHz": 2.7, "highest_NQR_line_MHz": 1.35}, "S3": {"Vzz_1e21_V_per_m2": 0.41, "asymmetry": 0.58, "isotope": "33S", "quadrupole_coupling_size_MHz": 0.689, "highest_NQR_line_MHz": 0.363}}}, "structure": {"cell": {"a": 3.94, "b": 5.616, "c": 19.87}, "sites": [["La", "2a", 0, 0, 0], ["Y", "4i", 0, 0, 0.2025], ["Y", "4i", 0, 0, 0.4006], ["S", "2d", 0.5, 0, 0.5], ["S", "4j", 0.5, 0, 0.1075], ["S", "4j", 0.5, 0, 0.3011]], "relaxed_in": "r²SCAN", "starting_structure": "a calculated one from the Alexandria database"}, "ground_state": {"method": "r²SCAN", "program": "dft", "energy_above_hull_meV_per_atom": 18, "magnetic_order": "none"}, "notes_on_the_results": {"notes": ["At Y1, Y2, S1, S2 and S3, a coarser mesh of k-points may change the gradient by up to a quarter, or by 0.04 × 10²¹ V/m² where it is small."]}, "run_times": {"this_property": ["r²SCAN single point with electric field gradients, 2 runs (10 atoms): 13 s (960 k-points) and 17 s (1,875 k-points) on 16 vCPUs (AMD EPYC)."]}}